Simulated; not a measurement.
{"formula": "KZr2(PO4)3", "space_group": "R-3c", "property": "orbital make-up of the electronic states", "method": {"name": "r²SCAN, with Löwdin's projections of the states", "program": "our DFT code", "known_error": "In our tests on 61 crystals, our DFT code and VASP agreed within 0.05 eV on a centre and 1 point on a share nine times in ten, but another choice of orbitals often changes a share by 10 to 60% of itself, and typically moves a centre by 0.1 eV, or by 0.3 for an early metal's d and 0.7 for a metal's p."}, "notes": ["Our DFT code projects the states on free atoms' orbitals, made orthogonal by Löwdin's method, and our own script averages over energy, so counts and shares are approximate.", "A shell's centre is the mean energy of the middle 80% of its filled states, over all its element's atoms, and its marks are the means around their 10% and 90% points. Its count includes its share of the bonds, so a formally empty shell has one too.", "What a shell has below the lowest energy that is counted, as in the 2s bands of N, O and F, is left out, so its count can be short.", "Energies are from the valence-band top, and states are counted down to −12 eV, or −17 for K 3p. A shell may have gaps between its marks, so its centre is a mean and needn't be a level. Weight in a distant band can pull a mark far out, and the centre too.", "The shares of the highest filled and the lowest empty state are means over any states that are degenerate with them. Those within 0.3 eV can differ, since a flatter band nearby can outweigh that state.", "The rest of the states lies in shells that aren't named, such as most elements' outer s, or in no orbital, as between the atoms. Most metals' empty p shells aren't projected on, so their neighbours' counts and shares take in part of that weight.", "The remaining notes are on the crystal's structure and ground state.", "The gap in r²SCAN is typically 20 to 30% too narrow, by our tests."], "values": {"filled_shells": {"K 3p": {"electrons_per_atom": 6.0, "centre_eV": -11.16, "lower_mark_eV": -11.2, "upper_mark_eV": -11.1}, "Zr 4d": {"electrons_per_atom": 1.7, "centre_eV": -3.95, "lower_mark_eV": -7.3, "upper_mark_eV": -1.2}, "P 3p": {"electrons_per_atom": 1.0, "centre_eV": -5.04, "lower_mark_eV": -6.0, "upper_mark_eV": -2.5}, "O 2p": {"electrons_per_atom": 5.0, "centre_eV": -2.7, "lower_mark_eV": -6.2, "upper_mark_eV": -0.5}}, "shares_within_0.3_eV_of_the_valence_band_top_percent": {"O 2p": 99, "the rest": 1}, "shares_within_0.3_eV_of_the_conduction_band_bottom_percent": {"Zr 4d": 79, "O 2p": 9, "P 3p": 5, "the rest": 6}, "shares_of_the_highest_filled_state_percent": {"O 2p": 99, "the rest": 1}, "shares_of_the_lowest_empty_state_percent": {"Zr 4d": 78, "O 2p": 8, "P 3p": 6, "the rest": 9}}, "structure": {"cell": {"a": 8.78, "c": 23.976}, "sites": [["K", "6b", 0, 0, 0], ["Zr", "12c", 0, 0, 0.1492], ["P", "18e", 0.2872, 0, 0.25], ["O", "36f", 0.0256, 0.1987, 0.9045], ["O", "36f", 0.0413, 0.2098, 0.1988]], "relaxed_in": "r²SCAN", "starting_structure": "a measured one from the Crystallography Open Database"}, "ground_state": {"method": "r²SCAN", "program": "our DFT code", "energy_above_hull_meV_per_atom": 0, "magnetic_order": "none"}, "notes_on_the_results": {"notes": ["The highest energy at which K 3p holds most of the states is −11.13 eV, and the next band begins 2.70 eV above that."]}, "run_times": {"this_property": ["Our DFT code, r²SCAN single point with density of states (36 atoms, 4×4×4 k-mesh, 8×8×8 k-mesh for the density of states): 44 s on 16 vCPUs (AMD EPYC)."]}}